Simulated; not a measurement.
{"formula": "Fe7Pt", "space_group": "Im-3m", "property": "phonon spectrum", "method": {"name": "harmonic phonons by finite displacements in r²SCAN", "program": "The DFT code for the forces and phonopy 4.13 for the interpolation, with our own scripts for the force constants and sums", "known_error": "In our tests on crystals that r²SCAN makes magnetic metals, the highest optical frequency at Γ, without any longitudinal shift, was typically 4% from the measured one and at worst 19% (12 crystals), but it gave a stable ferromagnet (hcp Co) a large imaginary mode in two programs."}, "notes": ["The force constants are from frozen waves at 5 distinct wavevectors, on a superlattice that is at least 11 Å across.", "The electrons are smeared by 0.15 eV, which weakens any anomaly that comes from the Fermi surface.", "The sums over the modes are given whether or not the crystal survives to each temperature, and leave out anharmonicity, thermal expansion, the electrons' part and the spins' part.", "The k-points can move a metal's low modes far: in our tests a denser mesh raised one by half in one metal, and made a large imaginary one real in another.", "An instability that the Fermi surface causes between the calculated wavevectors could be missed, as could a weak one to a uniform strain.", "The Debye temperature is that of a Debye spectrum with the same mean frequency, and can lie far from the usual one, which rests on the sound waves.", "The dispersion's lines are in the reciprocal axes of the conventional cell, and run from Γ up to the wave that doubles the primitive cell. A point with * is interpolated, which is least sure for the lowest branches, and can make a real mode imaginary.", "The values leave out spin–orbit coupling.", "The remaining notes are on the crystal's structure and ground state.", "r²SCAN puts the magnetic metals Cr, Fe and Co too low in energy beside many of their compounds, so one that has been made can seem unstable, most of all where that element is among its competing phases.", "r²SCAN can give a metal moments that are too large, or that the real one lacks, and can choose the wrong order."], "values": {"has_imaginary_modes": false, "highest_frequency_cm-1": 321, "optical_frequencies_at_gamma_cm-1": [132, 132, 132, 160, 160, 160, 200, 200, 200, 211, 211, 226, 279, 279, 279, 283, 283, 283, 307, 307, 307], "frequencies_at_zone_boundary_cm-1": {"N": [85, 108, 112, 138, 153, 154, 164, 177, 181, 205, 209, 210, 220, 220, 227, 238, 255, 262, 269, 276, 277, 282, 298, 300], "H": [137, 137, 137, 166, 166, 166, 180, 180, 180, 202, 202, 202, 216, 216, 216, 240, 240, 240, 245, 245, 270, 270, 270, 321]}, "dispersion_cm-1": {"(ζ, 0, 0)": {"ζ = 0": [0, 0, 0, 132, 132, 132, 160, 160, 160, 200, 200, 200, 211, 211, 226, 279, 279, 279, 283, 283, 283, 307, 307, 307], "ζ = 1/4*": [48, 48, 72, 137, 137, 137, 164, 166, 166, 199, 199, 204, 204, 208, 232, 274, 274, 276, 276, 277, 281, 303, 303, 307], "ζ = 1/2": [91, 91, 128, 147, 147, 158, 171, 178, 178, 188, 196, 196, 203, 211, 248, 253, 253, 263, 263, 268, 274, 293, 293, 310], "ζ = 3/4*": [125, 125, 138, 155, 155, 172, 177, 185, 185, 199, 199, 202, 204, 218, 228, 228, 247, 247, 253, 261, 264, 278, 278, 317], "ζ = 1": [137, 137, 137, 166, 166, 166, 180, 180, 180, 202, 202, 202, 216, 216, 216, 240, 240, 240, 245, 245, 270, 270, 270, 321]}, "(ζ, ζ, 0)": {"ζ = 0": [0, 0, 0, 132, 132, 132, 160, 160, 160, 200, 200, 200, 211, 211, 226, 279, 279, 279, 283, 283, 283, 307, 307, 307], "ζ = 1/8*": [24, 34, 57, 131, 134, 138, 160, 163, 165, 198, 201, 201, 209, 209, 229, 276, 277, 278, 279, 279, 282, 305, 306, 306], "ζ = 1/4*": [48, 66, 109, 128, 140, 152, 158, 170, 175, 186, 204, 205, 205, 212, 237, 266, 270, 270, 271, 275, 281, 299, 303, 304], "ζ = 3/8*": [72, 94, 120, 142, 144, 155, 170, 174, 175, 185, 204, 208, 213, 220, 242, 246, 260, 265, 267, 271, 281, 289, 300, 301], "ζ = 1/2": [85, 108, 112, 138, 153, 154, 164, 177, 181, 205, 209, 210, 220, 220, 227, 238, 255, 262, 269, 276, 277, 282, 298, 300]}, "(ζ, ζ, ζ)": {"ζ = 0": [0, 0, 0, 132, 132, 132, 160, 160, 160, 200, 200, 200, 211, 211, 226, 279, 279, 279, 283, 283, 283, 307, 307, 307], "ζ = 1/4*": [69, 69, 127, 133, 133, 156, 163, 175, 175, 188, 188, 202, 218, 218, 241, 263, 265, 265, 273, 274, 274, 299, 299, 300], "ζ = 1/2": [121, 121, 121, 145, 145, 145, 156, 156, 192, 192, 192, 229, 239, 239, 239, 245, 245, 245, 262, 262, 279, 286, 286, 286], "ζ = 3/4*": [109, 132, 132, 143, 143, 148, 180, 180, 180, 203, 203, 219, 223, 227, 227, 232, 232, 250, 265, 265, 275, 281, 281, 310], "ζ = 1": [137, 137, 137, 166, 166, 166, 180, 180, 180, 202, 202, 202, 216, 216, 216, 240, 240, 240, 245, 245, 270, 270, 270, 321]}}, "density_of_states": {"bin_width_cm-1": 20, "percent_of_modes": [0, 0, 1, 1, 3, 3, 7, 9, 9, 10, 11, 8, 8, 16, 8, 4, 0]}, "mean_frequency_cm-1": 208, "mean_frequency_by_element_cm-1": {"Fe": 218, "Pt": 140}, "debye_temperature_of_the_mean_frequency_K": 400, "widest_gap_cm-1": 0, "zero_point_energy_meV_per_atom": 38.8, "vibrational_free_energy_meV_per_atom": {"50 K": 39, "100 K": 37, "200 K": 23, "298 K": 0, "600 K": -114, "1000 K": -325}, "vibrational_entropy_J_per_K_mol_atoms": {"50 K": 1.3, "100 K": 6.8, "200 K": 18.6, "298 K": 27.3, "600 K": 43.9, "1000 K": 56.5}, "isochoric_heat_capacity_J_per_K_mol_atoms": {"50 K": 3.7, "100 K": 12.7, "200 K": 20.6, "298 K": 22.8, "600 K": 24.4, "1000 K": 24.7}, "isochoric_specific_heat_at_298_K_J_per_g_K": 0.311, "mean_on_site_force_constant_N_per_m": {"Fe": 167, "Pt": 262}, "rms_displacement_along_one_axis_at_298_K_Å": {"Fe": 0.066, "Pt": 0.056}, "rms_displacement_along_one_axis_at_0_K_Å": {"Fe": 0.039, "Pt": 0.027}}, "structure": {"cell": {"a": 5.827}, "sites": [["Fe", "6b", 0, 0.5, 0.5], ["Fe", "8c", 0.25, 0.25, 0.25], ["Pt", "2a", 0, 0, 0]], "relaxed_in": "r²SCAN", "starting_structure": "a calculated one, made by putting other elements into a structure from the Materials Project or the Crystallography Open Database and relaxing it with the learned potential PET-OMat"}, "ground_state": {"method": "r²SCAN", "program": "dft", "energy_above_hull_meV_per_atom": 9, "magnetic_order": "ferromagnetic"}, "notes_on_the_results": {"notes": ["The zone's boundary is listed only where a wave doubles the cell. The softest mode there has 67% of its kinetic energy on Pt and 33% on Fe, and moves the atoms mostly across the wavevector. Pt moves furthest.", "The spectrum has no gap wider than 6 cm⁻¹.", "The forces are those of its calculated ferromagnetic order at 0 K.", "The remaining notes are on the crystal's structure and ground state.", "Another structure of this formula, one from our own calculations in space group Cmmm, lies 5 meV per atom below the crystal."]}, "run_times": {"this_property": ["r²SCAN single point (8 atoms, 864 k-points, spin-polarised): 45 s on 4 vCPUs (Intel Xeon).", "r²SCAN single point, 14 runs (spin-polarised): from 58 s (8 atoms, 864 k-points) to 14 min (32 atoms, 216 k-points) on 16 vCPUs, summing to 63 min.", "phonopy, phonon spectrum and thermal properties from given force constants (8 atoms): 1 s on 4 vCPUs (Intel Xeon).", "phonopy, phonon density of states from given force constants (8 atoms): 1 s on 4 vCPUs (Intel Xeon).", "phonopy, phonon dispersion from given force constants (8 atoms): 1 s on 4 vCPUs (Intel Xeon).", "Together these used 17 vCPU-hours."]}}